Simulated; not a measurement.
{"formula": "BaS", "space_group": "Fm-3m", "property": "an insulator's quasiparticle gap, as photoemission measures it", "method": {"name": "a repeat of G₀W₀, starting from the crystal as relaxed in r²SCAN+rVV10", "program": "VASP 6.6.1", "settings": {"start": "r²SCAN"}, "as_run": ["G₀W₀ was repeated only on a coarser k-mesh and with the smaller bases, with no estimate of the repeat's own error. The corrections for finer meshes and for the largest basis are our DFT code's in both results, and are unchecked."], "by_quantity": ["band gap, least direct gap: G₀W₀ from r²SCAN"], "the_first_calculation_in_general": "One step of many-body perturbation theory corrects a starting functional's band edges for screened exchange and correlation. Excitons, phonons and spin–orbit coupling, which usually lower absorption edges, are left out. Started from r²SCAN it averaged 0.1 eV above 24 simple solids' measured gaps, and started from HSE06 0.3, scattering by 0.2. From r²SCAN, shallow filled d levels left gaps too narrow, by 1.4 eV in CuCl and 0.5 in ZnO, probably partly because our basis is incomplete. Our DFT code calculates the quasiparticle levels. Our own scripts extrapolate them in plane waves and k-points, interpolate the corrections onto the crystal's denser bands, and for heavy atoms may estimate spin–orbit coupling from its effect in r²SCAN."}, "caution": "Some of these results are doubtful; see the notes after them.", "values": {"band_gap_by_G₀W₀_from_r²SCAN_in_eV": 3.93, "least_direct_gap_by_G₀W₀_from_r²SCAN_in_eV": 4.06, "excess_of_the_least_direct_gap_over_the_band_gap_by_G₀W₀_from_r²SCAN_in_eV": 0.13}, "structure": {"cell": {"a": 6.392}, "sites": [["Ba", "4a", 0, 0, 0], ["S", "4b", 0.5, 0.5, 0.5]], "relaxed_in": "r²SCAN+rVV10", "starting_structure": "a measured one from the Crystallography Open Database"}, "notes_on_the_results": {"notes": ["VASP repeated G₀W₀ from r²SCAN on the ground state's structure, with its own PAW files, on 27 k-points. A band edge lies off that mesh, so the two codes are taken to differ there as they do on it. VASP also repeated the runs that extrapolate the basis, up to a cutoff of 400 eV in the screening, on a coarse mesh. The corrections for finer meshes and higher cutoffs are our DFT code's.", "Band gap by G₀W₀: 3.93 eV with VASP's runs in place of those of our DFT code, against 3.87 from our DFT code alone. The least direct gap is 4.06 eV, against 4.01.", "G₀W₀ was repeated only on a coarser k-mesh and with the smaller bases, with no estimate of the repeat's own error. The corrections for finer meshes and for the largest basis are our DFT code's in both results, and are unchecked."]}, "run_times": {"this_calculation": ["VASP, G₀W₀@r²SCAN quasiparticle energies with their ground state, 4 runs (2 atoms): from 35 s (3×3×3 k-mesh, 160 bands, 100 eV screening cutoff) to 2.2 min (2×2×2 k-mesh, 1,200 bands, 400 eV screening cutoff) on 16 vCPUs, summing to 4.8 min."]}}